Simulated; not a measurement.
{"formula": "NaNiO2", "space_group": "C2/m", "property": "the elastic constants, and the bulk, shear and Young's moduli", "method": {"name": "small strains, starting from the crystal as relaxed in LDA", "program": "our DFT code", "run_in": "LDA", "as_run": ["Our DFT code strained the relaxed crystal, in LDA."], "by_quantity": ["bulk modulus: LDA, Hill's mean"], "in_general": "The cell is strained slightly along each independent direction, its atoms are relaxed, and the elastic constants are read from the stresses, in the ground state's own method and magnetic order. The moduli are Hill's means for a dense polycrystal at 0 K. They say how a perfect crystal gives at first, and nothing of when it yields or breaks. Our DFT code, VASP or ABINIT gives the forces and stresses, and our own scripts fit the constants to them. Outside our DFT code they also relax the atoms, and they correct VASP's stress for its cutoff.", "caveats": ["The ground state's runs didn't search the filling of the open d or f shell, so a state of lower energy, perhaps with a gap, may have been missed."]}, "notes": ["Our DFT code strained the relaxed crystal, in LDA."], "structure": {"cell": {"a": 5.303, "b": 2.789, "c": 5.416, "beta": 111.05}, "sites": [["Na", "2a", 0, 0, 0], ["Ni", "2d", 0, 0.5, 0.5], ["O", "4i", 0.2136, 0, 0.6948]], "relaxed_in": "LDA", "starting_structure": "a measured one from the Crystallography Open Database"}, "values": {"bulk_modulus_in_GPa": 140, "shear_modulus_in_GPa": 75, "Young's_modulus_in_GPa": 191}, "notes_on_the_results": {"notes": ["Elastic constants in GPa (atoms relaxed under strains of about 2%, x along a and y in the plane of a and b): C₁₁ = 204, C₁₂ = 108, C₁₃ = 77.1, C₂₂ = 339, C₂₃ = 89.4, C₃₃ = 214, C₄₄ = 74.8, C₅₅ = 70.9, C₆₆ = 83.6, C₁₅ = 8.3, C₂₅ = 18.2, C₃₅ = 12.6, C₄₆ = 25.4.", "A polycrystal, by Hill's mean: bulk modulus 140 GPa, shear modulus 75.1 GPa, Young's modulus 191 GPa, Poisson's ratio 0.27."]}, "run_times": {"this_calculation": ["Our DFT code, LDA relaxation in a fixed cell for the elastic constants, 9 runs (16 atoms, 2,000 k-points, spin-polarised): from 44 s (1 step) to 7.3 min (5 steps) on 16 vCPUs, summing to 36 min."]}}